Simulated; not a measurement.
{"formula": "CsRbRe2O8", "space_group": "R-3m", "property": "relaxed structure and formation energy", "method": {"name": "r²SCAN", "program": "our DFT code", "known_error": "On oxides and halides in our tests, it missed measured formation enthalpies by 0.07 eV per atom and volumes by 1% on average. Its competing phases and elements may have used any of our builds. Put on one zero, their energies agreed within 0.13 meV per atom in nine of ten, but about one magnetic run in fifty ended in another state."}, "notes": ["The values with spin–orbit coupling rest on a further run, with no atom moved. All the others leave it out. In our tests on six compounds, our DFT code and VASP differed by 0.01 eV per atom on average in the coupling's effect on the formation energy.", "The hull is built from a list of measured and predicted phases of these elements, in the same method. Most of those were relaxed by a learned potential and then loosely by DFT, which in a few left the potential's cell as it was.", "In our tests the cohesive energies of 22 transition metals missed by 0.4 eV per atom on average, and a compound carries its elements' errors in proportion.", "A label such as O1 counts that element's sites, in the structure's order.", "The formation energy is relative to bcc Cs, bcc Rb, hcp Re and O₂ molecules.", "Our list of phases has no other structure of this formula, so none was compared.", "The gap in r²SCAN is typically 20 to 30% too narrow, by our tests."], "values": {"formation_energy_eV_per_atom": -2.027, "energy_above_hull_meV_per_atom": 26, "cohesive_energy_eV_per_atom": 5.3, "band_gap_eV": 4.89, "gap_is_direct": false, "least_direct_gap_eV": 5.0, "density_g_per_cm3": 4.93, "volume_Å3_per_atom": 20.19, "magnetic_order": "none", "formation_energy_with_spin_orbit_eV_per_atom": -2.016, "band_gap_with_spin_orbit_eV": 4.87, "least_direct_gap_with_spin_orbit_eV": 4.96, "dimensions_of_bonding": 3, "is_polar": false, "nearest_neighbours_Å": {"Re–O": 1.73, "Rb–O": 2.85, "Cs–O": 3.34}, "neighbours": {"Cs": "14 O (2 at 3.34 and 12 at 3.48 Å)", "Rb": "12 O (6 at 2.85 and 6 at 3.61 Å) [distorted RbO₁₂ icosahedron]", "Re": "4 O (3 at 1.73 and 1 at 1.74 Å) [ReO₄ tetrahedron]", "O1": "1 Re at 1.74 Å, 1 Cs at 3.34 Å and 3 Rb at 3.61 Å", "O2": "1 Re at 1.73 Å, 1 Rb at 2.85 Å and 2 Cs at 3.48 Å"}, "shortest_distances_of_other_pairs_Å": {"Rb–Re": 3.89}, "lowest_mixture_of_other_formulas": [{"formula": "CsReO4", "space_group": "Pnma", "share_of_atoms": 0.5, "formation_energy_eV_per_atom": -2.056, "structure_is_from": "the Materials Project"}, {"formula": "RbReO4", "space_group": "I4_1/a", "share_of_atoms": 0.5, "formation_energy_eV_per_atom": -2.05, "structure_is_from": "the Materials Project"}], "energy_above_that_mixture_meV_per_atom": 26}, "structure": {"cell": {"a": 6.234, "c": 21.592}, "sites": [["Cs", "3a", 0, 0, 0], ["Rb", "3b", 0, 0, 0.5], ["Re", "6c", 0, 0, 0.2351], ["O", "6c", 0, 0, 0.1547], ["O", "18h", 0.1508, 0.8492, 0.2619]], "relaxed_in": "r²SCAN", "before_relaxation": {"source": "a calculated one from the Alexandria database", "space_group": "C2/m", "cell": {"a": 11.564, "b": 6.558, "c": 7.808, "beta": 114.44}, "sites": [["Cs", "2a", 0, 0, 0], ["Rb", "2d", 0, 0.5, 0.5], ["Re", "4i", 0.221, 0, 0.6951], ["O", "4i", 0.1511, 0, 0.4478], ["O", "4i", 0.387, 0, 0.7758], ["O", "8j", 0.1711, 0.2179, 0.7765]]}}, "notes_on_the_results": {"notes": ["DFT reaches this structure both by itself and after a learned potential has taken the relaxation's first steps. No distortion of lower symmetry was looked for, except any that an order of spins or orbitals brings, so the crystal may be unstable against one.", "The crystal's relaxation began in space group C2/m with 12 atoms in the primitive cell, and ended within 0.03 Å of the higher symmetry of space group R-3m.", "No moments survive from a start with parallel spins.", "The band gap is indirect, from the zone-boundary point k = (0.5, 0, 0.5) to the zone-boundary point k = (0, 0.5, 1). The least direct gap lies at a point near k = (0.25, 0, 1.1). Here k is in the reciprocal axes of the conventional cell."]}, "run_times": {"relaxation_and_ground_state": ["The learned potential PET-MAD, first guess at the structure, which DFT may not use (12 atoms): 18 s on 4 vCPUs (Intel Xeon).", "Our DFT code, r²SCAN single point, 3 runs (12 atoms): from 8 s (30 k-points) to 18 s (45 k-points, spin-polarised) on 4 vCPUs (Intel Xeon), summing to 43 s.", "Our DFT code, r²SCAN relaxation, 6 runs (12 atoms): from 10 s (30 k-points, 2 steps) to 29 s (45 k-points, 7 steps) on 4 vCPUs (Intel Xeon), summing to 1.8 min.", "Our DFT code, r²SCAN relaxation (12 atoms, 180 k-points, 2 steps): 11 s on 16 vCPUs (Intel Xeon).", "Our DFT code, r²SCAN single point with band energies, 2 runs (12 atoms, 45 k-points): 7 s (bands at 97 k-points) and 10 s (bands at 90 k-points) on 16 vCPUs (Intel Xeon).", "Our DFT code, r²SCAN single point with band energies (12 atoms, 45 k-points, bands at 27 k-points): 16 s on 4 vCPUs (Intel Xeon).", "Our DFT code, r²SCAN+SOC single point with band energies (12 atoms, 30 k-points, bands at 11 k-points): 9 s on 16 vCPUs (Intel Xeon).", "Together these used 22 vCPU-minutes."]}}